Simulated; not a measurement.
{"reaction": "IrH(PF3)4 → IrH(PF3)3 + PF3", "what": "Loss of PF3 from hydridotetrakis(trifluorophosphine)iridium as a neutral molecule, in the gas", "ligands": {"PF3": "trifluorophosphine"}, "about": "Each species is calculated as one uncharged molecule in vacuum, in its lowest form found, whatever its form in a real solid, liquid or vapour. Molecules are chosen to fill series, and some have never been made.", "method": {"program": "The DFT code, in Gaussian basis sets, with all electrons and scalar relativity (X2C).", "structures": "Shapes, conformers and spins were searched with the learned potential OrbMol-v2. The lowest few of each spin were then relaxed in PBE0-D3(BJ), which also gave the harmonic vibrations. That used x2c-TZVPPall on C and H, and the energies' basis on other atoms.", "energies": "Single points on those structures, each with a search for lower electronic states, in x2c-TZVPPall (quadruple zeta from K on) with added diffuse functions, and with no counterpoise correction. Open shells are unrestricted, and so is a singlet where that lowers it. Each species has the spin that is lowest in ωB97M-V, which is the main method. ωB97M(2) is a double hybrid. Its second-order term can fail badly for a partly filled d shell, above all in the first row.", "CCSD(T)": "On restricted Hartree–Fock orbitals, in x2c-TZVPPall, plus MP2's change on going to x2c-QZVPPall with added diffuse functions. Hf to Hg instead have cc-pwCVTZ-PP and cc-pwCVQZ-PP, with core potentials. The valence is correlated, with any shells just under it, and the rest is frozen. It isn't extrapolated to a complete basis.", "thermal_terms": "An ideal gas at 1 bar, of rigid rotors with PBE0-D3(BJ)'s unscaled harmonic vibrations. The entropy of modes under about 100 cm⁻¹ is damped by Grimme's formula. Only one conformer counts, so entropies and free energies of floppy molecules are rough. All the methods share these terms, and the spin–orbit shift.", "charges_and_bond_orders": "Intrinsic charges and spin populations come from the DFT code's own form of intrinsic atomic orbitals, and bond orders are Wiberg–Mayer indices in similar orbitals.", "spin_orbit_coupling": "Its shift is that of self-consistent two-component PBE0, in a triple-zeta basis with spin–orbit core potentials on heavy atoms. A light degenerate radical has its first-order lowering instead, and a free F, Cl or Br atom has its hydride's shift plus that lowering (an atom's from the DFT code's built-in PBE atom)."}, "check_against_measurements": "This reaction counts as unchecked, as the check had too few cases like it. On 25 measured binding enthalpies of neutral ligands (mostly CO on transition metals, and amines and ethers on group 13), ωB97M-V is off by a mean of 13 kJ/mol (12%), and misses the marks that were set beforehand.", "check_of_the_search": "Of 139 random reactions that were searched again, with 2.5 times the effort and other random starts, 0 of 263 species and 2 of 32 saddles came out over 4 kJ/mol lower. The largest fall in a barrier was 41 kJ/mol (13%). The reaction enthalpies moved by a mean of 0.1 kJ/mol (0.04%). That leaves out 1 whose repeat hadn't ended.", "products_less_reactants": {"enthalpy_at_298_K_kJ_per_mol": {"ωB97M-V": 168.7, "PBE0-D3(BJ)": 176.8, "r²SCAN-D4": 177.3, "ωB97M(2)": 174.9, "CCSD(T)": 161.0}, "agreement": "The 5 values agree on its sign. They span 16 kJ/mol, or 10% of ωB97M-V's.", "its_parts_kJ_per_mol": {"ωB97M-V electronic energy": 175.7, "spin–orbit shift": 0.5, "PBE0-D3(BJ) zero-point energy": -7.5, "heating to 298 K": -0.1}, "PBE0-D3(BJ)_entropy_at_298_K_J_per_mol_K": 196, "ωB97M-V_Gibbs_energy_at_1_bar_kJ_per_mol": {"298 K": 110, "500 K": 68, "700 K": 27}, "D3(BJ)_dispersion's_part_of_PBE0's_value_kJ_per_mol": 21.9}, "the_broken_bond_in_PBE0-D3(BJ)": {"ligand": "PF3", "distances_Å": {"Ir–P": 2.228}, "bond_order": 0.65, "relaxed_force_constant_N_per_m": 254, "ligand's_intrinsic_charge_e": 0.11, "ligand's_Bader_charge_e": 0.11, "electronic_energy_to_part_the_unrelaxed_fragments_kJ_per_mol": 263, "their_relaxation_afterwards_kJ_per_mol": {"the rest": -77, "the ligand": -3}}, "ceilings_on_the_rate": {"method": "A rough ceiling, as no path was searched: the equilibrium constant, times the rate at which the two products would rejoin if every collision of hard spheres 5 Å across did so, and at most kT/h. A barrier to rejoining, a change of spin or the need to line up makes the real rate lower, perhaps by powers of ten. It's the forward rate alone, in the high-pressure limit, so a small molecule at a reactor's pressure can be far slower, and a surface far faster. The rates aren't checked against measurements, and an error of 10 kJ/mol changes one 8-fold at 300 °C. The methods share their entropies, whose error can be tenfold too, and isn't in the spread.", "200 °C": {"log10_of_the_rate_per_s": {"ωB97M-V": 1.5, "PBE0-D3(BJ)": 0.6, "r²SCAN-D4": 0.6, "ωB97M(2)": 0.8, "CCSD(T)": 2.4}, "spread_across_methods_in_powers_of_ten": 1.8, "in_ωB97M-V": {"set_by": "the products' parting", "ΔH_kJ_per_mol": 166, "log10_of_the_prefactor_of_exp(−ΔH/RT)_per_s": 19.9}}, "300 °C": {"log10_of_the_rate_per_s": {"ωB97M-V": 4.8, "PBE0-D3(BJ)": 4.0, "r²SCAN-D4": 4.0, "ωB97M(2)": 4.2, "CCSD(T)": 5.5}, "spread_across_methods_in_powers_of_ten": 1.5, "in_ωB97M-V": {"set_by": "the products' parting", "ΔH_kJ_per_mol": 165, "log10_of_the_prefactor_of_exp(−ΔH/RT)_per_s": 19.8}}, "400 °C": {"log10_of_the_rate_per_s": {"ωB97M-V": 7.1, "PBE0-D3(BJ)": 6.4, "r²SCAN-D4": 6.4, "ωB97M(2)": 6.6, "CCSD(T)": 7.7}, "spread_across_methods_in_powers_of_ten": 1.3, "in_ωB97M-V": {"set_by": "the products' parting", "ΔH_kJ_per_mol": 164, "log10_of_the_prefactor_of_exp(−ΔH/RT)_per_s": 19.8}}}, "species": [{"species": "IrH(PF3)4", "name": "hydridotetrakis(trifluorophosphine)iridium", "formula": "HF12IrP4", "spin": "singlet", "spins_tried": ["singlet", "triplet"], "starts_relaxed": {"by the learned potential": 22, "by DFT, until clearly higher": 4}, "in_PBE0-D3(BJ)": {"bonds_to_the_centre": [{"ligand": "H", "count": 1, "distances_Å": {"Ir–H": 1.625}, "bond_order": 0.52, "relaxed_force_constant_N_per_m": 266, "ligand's_intrinsic_charge_e": -0.17}, {"ligand": "PF3", "count": 1, "distances_Å": {"Ir–P": 2.228}, "bond_order": 0.65, "relaxed_force_constant_N_per_m": 254, "ligand's_intrinsic_charge_e": 0.11}, {"ligand": "PF3", "count": 3, "distances_Å": {"Ir–P": 2.204}, "bond_order": 0.65, "relaxed_force_constant_N_per_m": 257, "ligand's_intrinsic_charge_e": 0.01}], "angles_degrees": {"H–Ir–P": [82, 180], "P–Ir–P": [98, 118]}, "centre's_charge_e": {"intrinsic": 0.02, "Bader": -0.26}, "dipole_moment_D": 0.45, "highest_filled_level_eV": -7.84, "orbital_gap_eV": 7.05, "zero_point_energy_kJ_per_mol": 134.9, "entropy_at_298_K_J_per_mol_K": 625, "strongest_harmonic_infrared_bands_[cm⁻¹,km/mol]": [[517, 468], [873, 1165], [904, 479], [914, 746], [927, 626]], "atoms_Å": "Ir 0.000 0.000 0.000; H 0.901 -0.559 -1.232; F -2.774 0.617 1.619; P -1.233 0.767 1.690; F -1.161 2.275 2.046; F -1.005 0.182 3.108; F 3.039 -0.571 1.035; P 1.980 0.546 0.800; F 2.892 1.503 -0.022; F 2.091 1.259 2.182; F -2.008 2.255 -1.269; P -0.858 1.254 -1.597; F 0.071 2.228 -2.380; F -1.500 0.565 -2.836; F -1.293 -2.768 -1.139; P -0.623 -2.112 0.104; F 0.453 -3.212 0.342; F -1.653 -2.566 1.183"}}, {"species": "IrH(PF3)3", "name": "hydridotris(trifluorophosphine)iridium", "formula": "HF9IrP3", "spin": "singlet", "spins_tried": ["singlet", "triplet"], "starts_relaxed": {"by the learned potential": 22, "by DFT, until clearly higher": 4}, "in_PBE0-D3(BJ)": {"bonds_to_the_centre": [{"ligand": "H", "count": 1, "distances_Å": {"Ir–H": 1.641}, "bond_order": 0.52, "relaxed_force_constant_N_per_m": 242, "ligand's_intrinsic_charge_e": -0.23}, {"ligand": "PF3", "count": 3, "distances_Å": {"Ir–P": 2.198}, "bond_order": 0.74, "relaxed_force_constant_N_per_m": 254, "ligand's_intrinsic_charge_e": 0.12}], "angles_degrees": {"H–Ir–P": [81, 178], "P–Ir–P": [99, 100, 155]}, "centre's_charge_e": {"intrinsic": -0.24, "Bader": -0.13}, "dipole_moment_D": 0.26, "highest_filled_level_eV": -7.31, "orbital_gap_eV": 4.55, "zero_point_energy_kJ_per_mol": 105.0, "entropy_at_298_K_J_per_mol_K": 548, "strongest_harmonic_infrared_bands_[cm⁻¹,km/mol]": [[508, 282], [878, 665], [899, 590], [915, 555], [924, 420]], "atoms_Å": "Ir 0.000 0.000 0.000; H -0.947 -0.751 -1.110; F 1.270 2.596 1.502; P 1.208 1.040 1.514; F 2.737 0.763 1.606; F 0.861 0.848 3.021; F 1.446 2.434 -1.670; P 0.379 1.303 -1.723; F 0.888 0.580 -2.994; F -0.784 2.113 -2.355; F 0.150 -3.167 0.182; P -0.261 -1.927 1.014; F -1.675 -2.390 1.454; F 0.510 -2.270 2.321"}}, {"species": "PF3", "name": "phosphorus trifluoride", "formula": "F3P", "smiles": "FP(F)F", "spin": "singlet"}], "run_times": ["search over shapes, conformers and spins, with the learned potential OrbMol-v2, 3 runs (4 to 18 atoms): 13 to 158 s each on 4 vCPUs (AMD EPYC).", "PBE0-D3(BJ) relaxations and vibrations, in the DFT code (18 atoms): 901 s on 16 vCPUs (AMD EPYC).", "single points in four functionals, with PBE0's charges and bond orders, in the DFT code (18 atoms): 125 s on 16 vCPUs (AMD EPYC).", "PBE0-D3(BJ) relaxations and vibrations, in the DFT code (14 atoms): 1,093 s on 8 vCPUs (AMD EPYC).", "single points in four functionals, with PBE0's charges and bond orders, in the DFT code (14 atoms): 175 s on 8 vCPUs (AMD EPYC).", "PBE0-D3(BJ) relaxations and vibrations, in the DFT code (4 atoms): 23 s on 4 vCPUs (AMD EPYC).", "single points in four functionals, with PBE0's charges and bond orders, in the DFT code (4 atoms): 13 s on 4 vCPUs (AMD EPYC).", "PBE0 single points without and with spin–orbit coupling, in the DFT code, 2 runs (14 to 18 atoms): 20 to 26 s each on 8 vCPUs (AMD EPYC, Intel Xeon).", "CCSD(T) in a triple-zeta basis, and MP2 in a quadruple-zeta one, in the DFT code, 2 runs (14 to 18 atoms): 38 to 63 s each on one H200.", "PBE0 single points without and with spin–orbit coupling, in the DFT code (4 atoms): 4 s on 4 vCPUs (AMD EPYC).", "CCSD(T) in a triple-zeta basis, and MP2 in a quadruple-zeta one, in the DFT code (4 atoms): 8 s on 4 vCPUs (AMD EPYC).", "PBE0-D3(BJ) single points of the two unrelaxed fragments, in the DFT code (14 atoms): 24 s on 8 vCPUs (Intel Xeon)."]}